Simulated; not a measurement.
{"material": "amorphous SiO₂/largely crystalline HfO₂ with an oxide layer of 75% Ga and 25% Tl", "family": "dipole layers between amorphous silica and largely crystalline hafnia", "design": {"dopant": "Tl", "codopant": "Ga", "share": 75}, "added_cations_1e14_per_cm2": {"Ga": 5.44, "Tl": 1.81}, "method": "Learned potentials made this structure. NEP89 quenched the two films, and PET-MAD relaxed them, and then, with every mass set to 25 u, melted the middle of the stack at 5000 K, held it at 3200 K for 4.5 ps, cooled it to 1400 K in 9 ps and then to 100 K, and relaxed it. r²SCAN at 500 eV (PAW, Γ point, dipole correction) then relaxed it for up to 12 steps, towards 0.12 eV/Å. Atoms tagged 0 stayed where the potentials put them, and those tagged 2 moved as one body. The undoped stacks' and crystalline oxides' values were calculated beforehand in the DFT code, with the same PAW files. A threshold shift is the vacuum step of a blank, which is the same stack with a layer of HfO₂, less this stack's.", "check_against_measurements": "This method missed its check: for six elements, differences between mean shifts were 0.32 V off, where 0.25 was allowed and predicting no change gives 0.44. That supports a large change's direction, and not its size. The other quantities are unchecked. No measured shift was compared for Ga. No measured shift was compared for Tl.", "limits": "There is no silicon channel, gate metal or fixed charge, and the layer was put at the interface by hand. The potentials have no explicit long-range electrostatics. PET-MAD's energies favour large dipoles more than r²SCAN's do, so it probably exaggerates differences between layers. The slab's free faces can set its gap. The melt's height is fixed by an assumed volume for each oxide, which the added thickness mostly repeats.", "note": "This is one small glass. Its step scatters from glass to glass by 0.6 to 1.2 V, depending on the layer, so only the mean of many is a prediction. A state's shares are as the DFT code divides it among the atoms, and another division would give other shares.", "zero_of_the_shifts": "The blank only adds HfO₂ to HfO₂, which should shift nothing, yet its vacuum step lies 0.26 ± 0.05 V from that of the stack with no layer, for an unknown cause. So the zero of these shifts is unsure by about that much, and those from the blank were mostly more negative than the measured ones.", "threshold_shift_of_all_cells_V": {"mean": -0.435, "standard_error": 0.077, "cells": 125, "mean_from_the_stack_with_no_layer": -0.174}, "r2SCAN": {"vacuum_step_hafnia_less_silica_eV": -1.38, "slab_gap_eV": 4.045, "highest_filled_state_shares": {"Si": 0.01, "O": 0.94, "Hf": 0.0, "Ga": 0.04, "Tl": 0.0}, "lowest_empty_state_shares": {"Si": 0.02, "O": 0.39, "Hf": 0.04, "Ga": 0.06, "Tl": 0.49}, "threshold_shift_V": -0.314, "largest_force_left_eV_per_angstrom": 0.082, "dopants": {"Ga": {"effective_coordination_number": 4.11, "oxygen_bond_angstrom": 1.872, "share_of_its_oxygens_on_Si": 0.5, "share_of_its_oxygens_on_Hf": 0.5}, "Tl": {"effective_coordination_number": 5.16, "oxygen_bond_angstrom": 2.84, "share_of_its_oxygens_on_Si": 0.77, "share_of_its_oxygens_on_Hf": 0.38}}, "Si_O_Si_bridges": 42, "oxygens_on_one_Si": 12, "O_O_bonds": 0}, "structure_from_the_learned_potentials": {"cell_angstrom": [10.5, 10.5, 29.0], "elements": "Si O O O O O Si O O O O O Si Si O Si O O O Si O O O Si O Si Si Si O O Si Si O Si Si Si O O O Si Si O Si O O Si O O O O O Si O Si O O O O Si O Si O Si O O O O O O O O O O O O O O O Hf Hf O O O O O Hf Hf Hf Hf O O O O O O O Hf O Hf Hf O Hf O Hf Hf O O O O O Hf O O O O O O Hf O O O Hf O O Hf Hf O Hf O O Hf O Hf Hf O Hf O O O O O O Hf Hf Ga O Ga O Ga O O Ga Ga Tl Tl O O Ga O O O O", "tags": "110111110011111110000100100001110110001000001000001010101010001011100111111222121221212111212211212222212221112112122112121111122212212211122211111111111111111111", "positions_angstrom": [[10.241, 1.11, 11.882], [1.101, 5.182, 16.14], [5.498, 1.942, 7.986], [10.108, 7.456, 14.433], [8.62, 1.354, 12.002], [3.599, 8.033, 10.039], [2.547, 6.901, 9.585], [1.778, 5.348, 13.287], [8.62, 5.064, 6.887], [3.021, 6.167, 8.193], [3.521, 1.21, 12.668], [7.896, 3.76, 11.304], [4.948, 8.594, 10.711], [7.45, 2.471, 12.154], [4.355, 5.471, 12.613], [8.393, 2.193, 14.976], [6.938, 6.006, 12.07], [2.45, 4.68, 5.984], [6.457, 4.384, 8.216], [3.416, 8.642, 6.448], [3.221, 0.674, 7.626], [8.115, 5.776, 9.559], [1.993, 8.897, 7.244], [6.089, 3.212, 7.164], [8.907, 5.96, 16.312], [8.752, 9.887, 7.509], [2.376, 6.126, 6.678], [6.188, 8.374, 7.999], [5.011, 3.895, 6.161], [3.84, 1.689, 10.098], [2.887, 5.083, 12.076], [4.586, 1.157, 11.427], [9.232, 0.253, 6.209], [8.149, 5.375, 11.16], [9.683, 7.384, 16.042], [0.744, 7.982, 7.77], [3.233, 3.182, 7.979], [9.786, 8.64, 7.681], [1.095, 7.573, 9.303], [7.53, 5.58, 8.003], [8.826, 3.444, 6.788], [0.48, 1.343, 7.827], [0.002, 1.269, 6.267], [3.533, 9.895, 5.417], [2.411, 5.791, 10.735], [3.462, 3.5, 6.38], [7.404, 2.807, 6.316], [4.726, 8.61, 7.381], [8.807, 0.345, 8.828], [3.287, 2.171, 5.473], [5.79, 6.777, 14.43], [3.953, 1.818, 8.528], [0.862, 1.929, 12.749], [2.821, 0.724, 6.02], [2.812, 3.498, 11.862], [9.991, 2.781, 5.86], [5.978, 1.94, 11.695], [9.069, 2.975, 8.33], [5.611, 6.499, 12.868], [6.768, 6.92, 7.58], [9.789, 1.638, 8.887], [0.836, 6.633, 6.84], [2.401, 2.383, 12.973], [7.237, 9.408, 7.335], [4.921, 10.132, 11.135], [10.488, 1.626, 10.345], [10.379, 10.088, 12.394], [3.229, 7.18, 5.767], [1.272, 0.677, 5.506], [9.549, 5.811, 11.829], [8.925, 3.786, 17.863], [6.136, 8.454, 9.613], [0.398, 7.651, 17.144], [8.803, 5.256, 19.937], [8.836, 1.987, 19.841], [9.96, 5.404, 23.534], [1.902, 5.41, 23.573], [7.47, 3.662, 21.765], [2.27, 1.836, 18.355], [0.754, 0.154, 23.153], [6.323, 0.18, 17.848], [9.997, 3.653, 21.576], [1.904, 8.903, 23.573], [6.386, 3.73, 17.998], [4.704, 5.416, 23.514], [10.27, 0.157, 19.464], [3.335, 8.908, 22.038], [10.211, 3.665, 19.481], [2.401, 5.191, 17.904], [3.665, 8.927, 19.971], [4.706, 1.915, 23.516], [0.888, 0.363, 17.58], [9.996, 7.156, 21.577], [4.745, 7.16, 21.556], [3.528, 5.305, 19.795], [6.025, 1.867, 19.67], [8.588, 5.411, 22.061], [3.633, 8.473, 15.954], [8.587, 1.912, 22.06], [0.755, 7.156, 23.155], [7.473, 7.163, 21.765], [5.995, 0.164, 23.148], [4.704, 8.913, 23.512], [2.219, 8.94, 17.224], [0.756, 3.655, 23.155], [2.216, 0.156, 21.755], [4.744, 3.659, 21.56], [3.436, 0.127, 17.887], [8.491, 7.244, 18.431], [5.868, 6.914, 17.488], [5.997, 3.662, 23.148], [3.567, 3.449, 17.935], [6.083, 8.768, 19.456], [7.144, 5.413, 23.578], [3.561, 1.84, 19.925], [2.219, 3.659, 21.758], [9.96, 8.912, 23.532], [7.625, 9.074, 18.191], [9.109, 0.72, 14.837], [1.906, 1.905, 23.572], [8.895, 0.267, 17.871], [5.997, 7.163, 23.145], [0.774, 5.566, 19.19], [7.387, 2.08, 16.213], [4.698, 7.184, 19.383], [7.474, 5.461, 18.296], [0.868, 8.934, 19.366], [3.336, 1.908, 22.041], [7.147, 1.915, 23.583], [7.469, 0.165, 21.766], [4.962, 3.666, 19.46], [7.144, 8.915, 23.578], [3.335, 5.411, 22.04], [4.884, 0.05, 19.414], [2.216, 7.158, 21.753], [8.587, 8.914, 22.059], [8.805, 9.161, 19.9], [1.041, 3.422, 17.894], [3.0, 7.181, 18.12], [4.743, 0.162, 21.559], [9.964, 1.905, 23.529], [9.995, 0.152, 21.574], [10.249, 7.281, 19.423], [7.462, 1.956, 18.223], [9.962, 4.382, 16.377], [8.748, 8.754, 16.252], [9.993, 10.402, 16.238], [5.243, 7.882, 12.11], [2.397, 4.685, 14.947], [1.487, 7.878, 12.567], [1.055, 9.682, 15.373], [0.837, 9.12, 13.656], [0.303, 6.545, 12.875], [4.958, 1.161, 15.54], [7.904, 9.332, 13.39], [7.368, 2.621, 13.76], [6.045, 5.538, 19.705], [4.742, 6.981, 15.948], [9.588, 3.266, 15.046], [2.653, 2.934, 14.478], [3.629, 5.462, 16.062], [0.891, 1.838, 19.828]]}, "structure_after_r2SCAN": {"cell_angstrom": [10.5, 10.5, 29.0], "elements": "Si O O O O O Si O O O O O Si Si O Si O O O Si O O O Si O Si Si Si O O Si Si O Si Si Si O O O Si Si O Si O O Si O O O O O Si O Si O O O O Si O Si O Si O O O O O O O O O O O O O O O Hf Hf O O O O O Hf Hf Hf Hf O O O O O O O Hf O Hf Hf O Hf O Hf Hf O O O O O Hf O O O O O O Hf O O O Hf O O Hf Hf O Hf O O Hf O Hf Hf O Hf O O O O O O Hf Hf Ga O Ga O Ga O O Ga Ga Tl Tl O O Ga O O O O", "tags": "110111110011111110000100100001110110001000001000001010101010001011100111111222121221212111212211212222212221112112122112121111122212212211122211111111111111111111", "positions_angstrom": [[10.135, 1.105, 11.838], [0.902, 5.28, 15.861], [5.498, 1.942, 7.986], [9.963, 7.475, 14.219], [8.524, 1.408, 11.895], [3.515, 8.176, 9.916], [2.548, 6.938, 9.559], [1.845, 5.408, 13.195], [8.62, 5.064, 6.887], [3.021, 6.167, 8.193], [3.428, 1.206, 12.635], [7.771, 3.77, 11.084], [4.874, 8.586, 10.667], [7.351, 2.526, 12.0], [4.445, 5.216, 12.534], [8.165, 2.249, 14.796], [7.008, 6.011, 12.096], [2.45, 4.68, 5.984], [6.457, 4.384, 8.216], [3.416, 8.642, 6.448], [3.221, 0.674, 7.626], [8.119, 5.84, 9.532], [1.993, 8.897, 7.244], [6.089, 3.212, 7.164], [8.699, 5.974, 16.067], [8.752, 9.887, 7.509], [2.376, 6.126, 6.678], [6.188, 8.374, 7.999], [5.011, 3.895, 6.161], [3.788, 1.569, 10.074], [2.93, 5.014, 12.01], [4.521, 1.107, 11.427], [9.232, 0.253, 6.209], [8.15, 5.36, 11.103], [9.442, 7.409, 15.804], [0.744, 7.982, 7.77], [3.233, 3.182, 7.979], [9.786, 8.64, 7.681], [1.064, 7.538, 9.298], [7.53, 5.58, 8.003], [8.826, 3.444, 6.788], [0.48, 1.343, 7.827], [0.002, 1.269, 6.267], [3.533, 9.895, 5.417], [2.549, 5.828, 10.706], [3.462, 3.5, 6.38], [7.404, 2.807, 6.316], [4.726, 8.61, 7.381], [8.807, 0.345, 8.828], [3.287, 2.171, 5.473], [5.631, 6.813, 14.327], [3.953, 1.818, 8.528], [0.768, 1.838, 12.761], [2.821, 0.724, 6.02], [2.644, 3.454, 11.775], [9.991, 2.781, 5.86], [5.894, 1.93, 11.598], [9.069, 2.975, 8.33], [5.581, 6.385, 12.785], [6.768, 6.92, 7.58], [9.789, 1.638, 8.887], [0.836, 6.633, 6.84], [2.29, 2.359, 12.928], [7.237, 9.408, 7.335], [4.901, 10.062, 11.295], [10.48, 1.653, 10.34], [10.186, 10.054, 12.264], [3.229, 7.18, 5.767], [1.272, 0.677, 5.506], [9.598, 5.655, 11.748], [8.52, 3.872, 17.624], [6.1, 8.504, 9.607], [0.122, 7.681, 16.943], [8.38, 5.34, 19.678], [8.426, 2.07, 19.571], [9.545, 5.523, 23.264], [1.488, 5.529, 23.303], [7.056, 3.781, 21.495], [1.851, 1.974, 18.07], [0.34, 0.274, 22.884], [5.905, 0.242, 17.594], [9.582, 3.773, 21.307], [1.489, 9.023, 23.304], [5.992, 3.835, 17.727], [4.29, 5.535, 23.245], [9.841, 0.271, 19.198], [2.92, 9.028, 21.769], [9.789, 3.763, 19.232], [2.019, 5.386, 17.702], [3.256, 9.072, 19.683], [4.291, 2.034, 23.247], [0.467, 0.492, 17.332], [9.582, 7.275, 21.307], [4.331, 7.28, 21.287], [3.149, 5.455, 19.561], [5.607, 1.99, 19.39], [8.173, 5.531, 21.791], [3.374, 8.637, 15.75], [8.172, 2.031, 21.791], [0.34, 7.276, 22.886], [7.058, 7.283, 21.496], [5.581, 0.283, 22.879], [4.29, 9.032, 23.243], [1.873, 9.076, 17.014], [0.342, 3.775, 22.886], [1.802, 0.275, 21.486], [4.33, 3.778, 21.291], [3.039, 0.285, 17.591], [8.174, 7.319, 18.15], [5.652, 7.279, 17.267], [5.582, 3.782, 22.878], [3.108, 3.612, 17.711], [5.714, 8.925, 19.32], [6.73, 5.533, 23.308], [3.139, 1.949, 19.644], [1.804, 3.778, 21.489], [9.545, 9.031, 23.263], [7.172, 9.08, 17.945], [8.776, 0.733, 14.594], [1.492, 2.024, 23.303], [8.471, 0.283, 17.61], [5.582, 7.283, 22.876], [0.384, 5.664, 18.986], [7.089, 2.14, 15.966], [4.357, 7.341, 19.152], [7.153, 5.534, 18.017], [0.494, 9.076, 19.09], [2.922, 2.028, 21.772], [6.733, 2.034, 23.313], [7.054, 0.284, 21.497], [4.564, 3.799, 19.176], [6.73, 9.034, 23.309], [2.92, 5.53, 21.771], [4.477, 0.197, 19.158], [1.802, 7.278, 21.484], [8.172, 9.034, 21.79], [8.426, 9.219, 19.643], [0.572, 3.554, 17.59], [2.678, 7.326, 17.884], [4.329, 0.281, 21.29], [9.55, 2.025, 23.26], [9.58, 0.271, 21.304], [9.885, 7.422, 19.175], [7.057, 2.043, 17.943], [9.786, 4.399, 16.214], [8.493, 8.769, 15.96], [9.624, 10.422, 16.009], [5.074, 7.654, 11.933], [2.325, 4.694, 14.862], [1.413, 7.905, 12.448], [0.78, 9.726, 15.218], [0.631, 9.084, 13.522], [0.309, 6.509, 12.754], [4.66, 0.505, 15.281], [7.713, 9.371, 13.082], [7.272, 2.849, 13.566], [5.652, 5.67, 19.366], [4.493, 7.147, 15.749], [9.461, 3.179, 14.968], [2.535, 2.938, 14.419], [3.454, 5.617, 15.966], [0.482, 1.969, 19.546]]}, "run_times": ["melt and quench of 2 cells with the learned potential PET-MAD, 64 runs (162 atoms): 3,101 to 7,456 s each on 4 vCPUs (AMD EPYC, Intel Xeon).", "r²SCAN relaxation, 126 runs (162 atoms): 112 to 1,014 s each on 16 vCPUs (AMD EPYC, Intel Xeon).", "HSE06 single point, 4 runs (162 atoms): 435 to 557 s each on 16 vCPUs (AMD EPYC)."]}